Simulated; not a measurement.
{"formula": "Mg3PdAg2", "space_group": "P4/mmm", "property": "orbital make-up of the electronic states", "method": {"name": "r²SCAN, with Löwdin's projections of the states", "program": "our DFT code", "known_error": "In our tests on 61 crystals, our DFT code and VASP agreed within 0.05 eV on a centre and 1 point on a share nine times in ten, but another choice of orbitals often changes a share by 10 to 60% of itself, and typically moves a centre by 0.1 eV, or by 0.3 for an early metal's d and 0.7 for a metal's p."}, "notes": ["Our DFT code projects the states on free atoms' orbitals, made orthogonal by Löwdin's method, and our own script averages over energy, so counts and shares are approximate.", "A shell's centre is the mean energy of the middle 80% of its filled states, over all its element's atoms, and its marks are the means around their 10% and 90% points. Its count includes its share of the bonds, so a formally empty shell has one too.", "Energies are from the Fermi level, and states are counted down to −12 eV. A shell may have gaps between its marks, so its centre is a mean and needn't be a level. Weight in a distant band can pull a mark far out, and the centre too.", "Densities of states are of both spins, and are converged to about 5%, except beside narrow peaks and in dips. Those at the Fermi level are averaged over about 0.1 eV, so beside a steep edge they take in its tail."], "caution": "Some of these results are doubtful; see the notes after them.", "structure": {"cell": {"a": 3.225, "c": 9.96}, "sites": [["Mg", "1a", 0, 0, 0], ["Mg", "2g", 0, 0, 0.3472], ["Pd", "1d", 0.5, 0.5, 0.5], ["Ag", "2h", 0.5, 0.5, 0.1746]], "relaxed_in": "r²SCAN", "starting_structure": "a calculated one from the Alexandria database"}, "values": {"filled_shells": {"Pd 4d": {"electrons_per_atom": 9.7, "centre_eV": -3.13, "lower_mark_eV": -4.3, "upper_mark_eV": -2.2}, "Ag 4d": {"electrons_per_atom": 9.9, "centre_eV": -5.36, "lower_mark_eV": -6.0, "upper_mark_eV": -4.6}}, "states_at_the_fermi_level_per_eV_per_atom": 0.3, "mean_states_per_eV_per_atom_in_ranges_from_the_fermi_level": {"−1.5 to 0 eV": 0.31, "−0.3 to 0 eV": 0.32, "0 to 0.3 eV": 0.3, "0 to 1.5 eV": 0.26}, "shares_at_the_fermi_level_percent": {"Pd 4d": 8, "Ag 4d": 3, "the rest": 88}, "states_at_the_fermi_level_per_eV_per_atom_of_its_element": {"Pd 4d": 0.15, "Ag 4d": 0.027}}, "ground_state": {"method": "r²SCAN", "program": "our DFT code", "energy_above_hull_meV_per_atom": 0, "magnetic_order": "none"}, "notes_on_the_results": {"notes": ["Within 1.5 eV of the Fermi level the density of states, per eV and atom and averaged over about 0.1 eV, is highest (0.35) at −0.55 eV. Within 1.5 eV of the Fermi level it is lowest (0.23) at +1.25 eV.", "The rest of the states lies in shells that aren't named, such as most elements' outer s, or in no orbital, as between the atoms. At the Fermi level it is so large that the named shells are a poor description. Most metals' empty p shells aren't projected on, so their neighbours' counts and shares take in part of that weight."]}, "run_times": {"this_property": ["Our DFT code, r²SCAN single point with density of states (6 atoms, 484 k-points, 2,800-point k-mesh for the density of states): 26 s on 4 vCPUs (AMD EPYC)."]}}